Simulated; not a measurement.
{"formula": "BiGa2BO6", "space_group": "C2/c", "property": "electronic permittivity and Born charges", "method": {"name": "HSE06 perturbation theory, with the ions held, on the structure from r²SCAN", "program": "dft", "known_error": "In our tests of HSE06 on 19 crystals without moments, the electronic permittivity was typically 2% from the measured one, and at worst 35% too low."}, "notes": ["The indices and the reflectance, at normal incidence, hold well below the gap and above the vibrations, and the polarisability is by Clausius and Mossotti's relation. A single permittivity is a mean over directions, and the single index and the reflectance follow from the mean electronic permittivity. The principal indices are listed lowest first, and the birefringence is their spread.", "Tensors have x along a and y in the plane of a and b, and a Born tensor is that of the atom at its site's listed position, with a row for each direction of the field. An element's sites are numbered in the structure's order.", "The values leave out spin–orbit coupling.", "The remaining notes are on the crystal's structure and ground state.", "With spin–orbit coupling a gap in r²SCAN is usually too narrow, so it needn't be nearer the real one than the gap without."], "caution": "Some of these results are doubtful; see the notes after them.", "values": {"electronic_permittivity": 3.89, "refractive_index": 1.97, "principal_refractive_indices": [1.921, 1.984, 2.01], "birefringence": 0.089, "reflectance_below_the_gap": 0.107, "electronic_polarisability_Å3_per_formula_unit": 14.1, "electronic_permittivity_tensor": [[3.76, 0, -0.14], [0, 3.93, 0], [-0.14, 0, 3.97]], "born_charges_e": [{"site": "Bi", "mean": 4.84, "tensor": [[4.32, 0, -0.92], [0, 5.19, 0], [-0.91, 0, 5.0]]}, {"site": "Ga", "mean": 2.92, "tensor": [[3.05, 0.45, 0.17], [0.51, 2.76, -0.29], [0.06, -0.39, 2.95]]}, {"site": "B", "mean": 2.58, "tensor": [[2.21, 0, -0.55], [0, 2.32, 0], [-0.2, 0, 3.19]]}, {"site": "O1", "mean": -2.19, "tensor": [[-1.87, -0.61, 0.5], [-0.71, -2.01, -0.59], [0.37, -0.56, -2.68]]}, {"site": "O2", "mean": -2.29, "tensor": [[-2.49, 0.15, 0.02], [0.15, -2.15, 0.5], [0.14, 0.35, -2.23]]}, {"site": "O3", "mean": -2.15, "tensor": [[-1.95, -0.37, 0.05], [-0.3, -2.36, -0.69], [-0.01, -0.7, -2.13]]}]}, "structure": {"cell": {"a": 10.525, "b": 8.685, "c": 6.043, "beta": 118.98}, "sites": [["Bi", "4e", 0, 0.1874, 0.25], ["Ga", "8f", 0.2026, 0.4325, 0.1399], ["B", "4e", 0, 0.8187, 0.25], ["O", "8f", 0.0853, 0.2694, 0.9799], ["O", "8f", 0.0987, 0.0841, 0.6978], ["O", "8f", 0.1662, 0.4106, 0.4136]], "relaxed_in": "r²SCAN", "starting_structure": "a calculated one from the Alexandria database"}, "ground_state": {"method": "r²SCAN", "program": "dft", "energy_above_hull_meV_per_atom": 83, "magnetic_order": "none"}, "notes_on_the_results": {"notes": ["The structure's stability wasn't tested in HSE06. In r²SCAN a vibration at Γ is imaginary, at 72i cm⁻¹.", "The remaining notes are on the crystal's structure and ground state.", "Without spin–orbit coupling, a wide gap in r²SCAN of an oxide of Bi is typically within about 10% of the measured edge of absorption."]}, "run_times": {"this_property": ["HSE06 single point (20 atoms, 12 k-points): 7 s on 16 vCPUs (Intel Xeon).", "HSE06 DFPT permittivity and Born charges with their ground state (20 atoms, 12 k-points, further k-points of its own for the field's response): 1.8 min on 16 vCPUs (Intel Xeon).", "Together these used 31 vCPU-minutes."]}}